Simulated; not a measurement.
{"formula": "Ca2FeOsO6", "space_group": "P2_1/c", "property": "band gap and magnetic moments under pressure", "method": {"name": "r²SCAN+U (U = 2.5 eV on Fe), from cells of slightly less and more volume with the shape and atoms relaxed, at 0 K", "program": "dft", "known_error": "In our tests of r²SCAN on nine mostly stiff crystals without moments, the gap's dE/d ln V was on average 1.0 eV from the measured one and its dE/dP 7 meV per GPa, though a soft crystal's error per GPa can be many times that, and those tests say nothing of a magnet's slopes."}, "notes": ["The slopes leave out spin–orbit coupling, which can change them.", "The remaining notes are on the crystal's structure and ground state.", "With spin–orbit coupling a gap in r²SCAN+U is usually too narrow, so it needn't be nearer the real one than the gap without.", "The magnetic orders were compared without spin–orbit coupling, which is strong on Os, and can change which is lowest.", "r²SCAN+U can choose the wrong magnetic order, or give one to a crystal that really has none."], "caution": "Some of these results are doubtful; see the notes after them.", "structure": {"cell": {"a": 5.372, "b": 5.528, "c": 9.359, "beta": 125.01}, "sites": [["Ca", "4e", 0.2366, 0.0534, 0.7493], ["Fe", "2a", 0, 0, 0], ["Os", "2d", 0.5, 0, 0.5], ["O", "4e", 0.16, 0.2005, 0.4539], ["O", "4e", 0.2557, 0.7085, 0.4522], ["O", "4e", 0.3439, 0.0265, 0.2536]], "relaxed_in": "r²SCAN+U (U = 2.5 eV on Fe)", "starting_structure": "a calculated one from the Materials Project"}, "values": {"gap_slope_with_pressure_meV_per_GPa": -5.5, "gap_slope_with_log_volume_eV": 0.99, "least_direct_gap_slope_with_log_volume_eV": -1.63, "log_moment_slope_with_log_volume": 0.16, "hydrostatic_bulk_modulus_GPa": 180}, "ground_state": {"method": "r²SCAN+U", "program": "dft", "energy_above_hull_meV_per_atom": 0, "band_gap_eV": 1.04, "band_gap_with_spin_orbit_eV": 0.88, "magnetic_order": "ferrimagnetic"}, "notes_on_the_results": {"notes": ["With 2% less and more volume (steps of 0.02 in ln V), and the shape and atoms relaxed, in the same magnetic order, the pressure changes by +3.75 and −3.44 GPa, which is a bulk modulus of 180 GPa. Each 1% of volume changes a by 0.35%, b by 0.30% and c by 0.35%, and the angles too.", "The r²SCAN+U gap changes by −20 meV when squeezed and by +19 meV when stretched, so dE/d ln V is 0.99 eV and dE/dP is −5.5 meV per GPa.", "The least direct gap changes by +32 meV when squeezed and by −34 meV when stretched, so its dE/d ln V is −1.63 eV and its dE/dP is 9.1 meV per GPa.", "The integral of the spin density's size, which is 0.68 μB per atom, changes by −0.33% when squeezed and by +0.30% when stretched, so d ln m/d ln V is 0.16. The net moment doesn't change.", "A slope of under 1 eV in the volume is within the method's error, so even its sign is unsure.", "The remaining notes are on the crystal's structure and ground state.", "The crystal has moments on Os, which has no U, and in our tests on such compounds the gap in r²SCAN+U was typically a third of HSE06's."]}, "run_times": {"this_property": ["r²SCAN+U relaxation in a fixed cell, 7 runs (20 atoms, 200 k-points, spin-polarised): from 24 s (1 step) to 76 s (2 steps) on 16 vCPUs, summing to 5.2 min.", "r²SCAN+U single point with band energies, 3 runs (20 atoms, 200 k-points, spin-polarised): from 28 s (bands at 71 k-points) to 48 s (bands at 79 k-points) on 16 vCPUs (AMD EPYC), summing to 1.9 min.", "Together these used 1.9 vCPU-hours."]}}